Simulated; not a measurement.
{"formula": "AuSe", "space_group": "C2/m", "property": "electric field gradients and quadrupole couplings", "method": {"name": "r²SCAN+rVV10", "program": "dft", "known_error": "These runs use's own PAW data, which differ from the ground state's."}, "notes": ["The gradients are for atoms at rest. Vzz is the tensor's principal value of largest size. A coupling is the size of eQVzz/h, for the isotope's tabulated quadrupole moment Q (Stone, IAEA, INDC(NDS)-0833, 2021). A site's number counts its element's sites in the structure's order.", "Spin–orbit coupling is left out, which can move the gradients at and beside Au. In our tests it moved some heavy elements' by next to nothing, and Bi's in Bi₂Se₃ by over half."], "caution": "Some of these results are doubtful; see the notes after them.", "values": {"sites": {"Au1": {"Vzz_1e21_V_per_m2": -45.5, "asymmetry": 0.02, "Vzz_axis": "towards a neighbouring Se", "isotope": "197Au", "quadrupole_coupling_size_MHz": 601, "highest_NQR_line_MHz": 301}, "Au2": {"Vzz_1e21_V_per_m2": 22.4, "asymmetry": 0.33, "Vzz_axis": "at 88° to its shortest bond (to Se)", "isotope": "197Au", "quadrupole_coupling_size_MHz": 296, "highest_NQR_line_MHz": 151}, "Se": {"Vzz_1e21_V_per_m2": -13.6, "asymmetry": 0.06}}}, "structure": {"cell": {"a": 8.333, "b": 3.685, "c": 6.344, "beta": 105.82}, "sites": [["Au", "2a", 0, 0, 0], ["Au", "2d", 0, 0.5, 0.5], ["Se", "4i", 0.1594, 0, 0.7312]], "relaxed_in": "r²SCAN+rVV10", "starting_structure": "a measured one from the Crystallography Open Database"}, "ground_state": {"method": "r²SCAN+rVV10", "program": "dft", "energy_above_hull_meV_per_atom": 0, "magnetic_order": "none"}, "notes_on_the_results": {"notes": ["By Löwdin's projections in the DFT code, Au1's d orbitals hold 9.69 electrons, and dxy + dx²−y² − (dxz + dyz)/2 − dz² is +0.22, with z along the axis of Vzz; Au2's d orbitals hold 9.47 electrons, and dxy + dx²−y² − (dxz + dyz)/2 − dz² is −0.38, with z along the axis of Vzz. These counts move charge from anions to cations, so they compare only between sites with like neighbours, and to about 0.03 electron. A positive imbalance makes Vzz more positive, but uneven p orbitals, which aren't counted, often outweigh it.", "The gradient at Au1 and Au2 is less sure than the known error says. Those of linear gold(I) were 11 to 38% too small, and those of square-planar gold(III) up to 1.9 mm/s off, most of all where the measured one is near zero.", "At Se, a coarser mesh of k-points may change the gradient by up to a quarter, or by 0.04 × 10²¹ V/m² where it is small.", "The remaining notes are on the crystal's structure and ground state.", "The ground state's bands, in r²SCAN+rVV10, touch or overlap only slightly, and that functional can close a real gap."]}, "run_times": {"this_property": ["r²SCAN+rVV10 single point with electric field gradients (4 atoms, 10,800 k-points): 2.7 min on 16 vCPUs (Intel Xeon).", "r²SCAN+rVV10 single point with electric field gradients on a coarser k-mesh as a check (4 atoms, 4,500 k-points): 2.0 min on 4 vCPUs (Intel Xeon).", "r²SCAN+rVV10 single point (4 atoms, 2,400 k-points): 14 s on 16 vCPUs (AMD EPYC).", "Together these used 54 vCPU-minutes."]}}